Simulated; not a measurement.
{"formula": "CdHfCl6", "space_group": "P-31c", "property": "one free layer's structure and bands, and the energy to peel it off the crystal", "method": {"name": "r²SCAN+rVV10, with HSE06 for the gap that is marked so", "program": "dft", "known_error": "In our tests its exfoliation energies lay within the wide scatter of measurements for three crystals and 35% under the one measurement for a fourth, the gaps of 11 monolayers were on average a fifth narrower than tunnelling spectra give on a substrate (which itself narrows them), and the ionisation energies of three dichalcogenides were within 0.15 eV of the usual values on a substrate, so that with the narrow gaps their affinities came out 0.4 to 0.6 eV too large, while wide-gap BN's ionisation energy was 1.5 eV too small. Those tests were all without HSE06."}, "notes": ["The layer's other figures leave out spin–orbit coupling.", "The shortest contact between the crystal's layers is Cl–Cl.", "The layer was relaxed with about 14 Å of vacuum between its images, keeping its symmetry, and wasn't tested for distortions or unstable vibrations. Its cell is converged to about 0.3% by its stress, with any steps made between relaxations in fixed cells.", "The space group and the ground state are the bulk crystal's, as are the sizes of the errors in the later notes, though their warnings about the method hold for the layer too.", "The remaining notes are on the crystal's structure and ground state.", "The gap of a halide in r²SCAN+rVV10 is typically 25 to 35% too narrow, by our tests."], "caution": "Some of these results are doubtful; see the notes after them.", "values": {"exfoliation_energy_meV_per_Å2": 11.1, "exfoliation_energy_meV_per_atom": 50, "layer_band_gap_eV": 4.24, "layer_gap_is_direct": null, "layer_least_direct_gap_eV": 4.3, "layer_least_direct_gap_at": "Γ", "layer_band_gap_hse06_eV": 5.14, "layer_band_gap_with_spin_orbit_eV": 4.22, "layer_ionisation_energy_eV": 8.34, "layer_electron_affinity_eV": 4.1, "layer_magnetic_order": "none", "layer_thickness_between_outermost_nuclei_Å": 2.87, "layer_strain_when_freed_percent": 0.3, "layer_spacing_in_the_crystal_Å": 5.84, "shortest_contact_between_layers_Å": 3.64}, "structure": {"free_layer": {"layer_group_in_its_standard_setting": "p312", "cell": {"a": 6.49, "b": 6.49, "gamma": 120.0}, "columns": ["element", "x", "y", "height_Å"], "atoms": [["Cd", 0.3333, 0.6667, 0.0], ["Hf", 0.0, 0.0, 0.0], ["Cl", 0.0109, 0.6977, -1.436], ["Cl", 0.3023, 0.3132, -1.436], ["Cl", 0.6868, 0.9891, -1.436], ["Cl", 0.0109, 0.3132, 1.436], ["Cl", 0.3023, 0.9891, 1.436], ["Cl", 0.6868, 0.6977, 1.436]], "relaxed_in": "r²SCAN+rVV10"}, "bulk_crystal": {"cell": {"a": 6.474, "c": 11.673}, "sites": [["Cd", "2a", 0, 0, 0.25], ["Hf", "2c", "1/3", "2/3", 0.25], ["Cl", "12i", 0.0288, 0.3535, 0.1273]], "relaxed_in": "r²SCAN+rVV10", "starting_structure": "a calculated one, made by putting other elements into a structure from the Materials Project or the Crystallography Open Database and relaxing it with the learned potential PET-OMat"}}, "ground_state": {"method": "r²SCAN+rVV10", "program": "dft", "energy_above_hull_meV_per_atom": 0, "magnetic_order": "none"}, "notes_on_the_results": {"notes": ["The layer's gap comes out indirect, with its valence top at K and its conduction bottom at Γ, but by under 0.1 eV, too little for the method to settle.", "In HSE06, by the DFT code, at the same positions and without spin–orbit coupling, the layer's gap is 5.14 eV, direct or nearly so. The crystal's gap in HSE06 is 5.06 eV.", "In the DFT code's r²SCAN+rVV10, the layer's gap is 4.22 eV with spin–orbit coupling and 4.24 eV without."]}, "run_times": {"this_property": ["r²SCAN+rVV10 single point, 9 runs: from 7 s (8 atoms, 16 k-points, cell with vacuum) to 50 s (16 atoms, 48 k-points) on 4 vCPUs, summing to 3.8 min.", "r²SCAN+rVV10 relaxation in a fixed cell, 3 runs (8 atoms, 16 k-points, cell with vacuum, 4 steps): 12 to 19 s each on 4 vCPUs (Intel Xeon 6975P-C), summing to 44 s.", "r²SCAN+rVV10 single point with band energies, 4 runs (8 atoms, 16 k-points, cell with vacuum): from 28 s (bands at 18 k-points) to 37 s (bands at 20 k-points) on 4 vCPUs (Intel Xeon), summing to 2.1 min.", "HSE06 single point with band energies, 2 runs: 37 s (16 atoms, 18 k-points, bands at 5 k-points) and 49 s (8 atoms, 12 k-points, bands at 6 k-points, cell with vacuum) on 16 vCPUs (Intel Xeon).", "r²SCAN+rVV10+SOC single point with band energies (8 atoms, 12 k-points, bands at 9 k-points, cell with vacuum): 21 s on 16 vCPUs (Intel Xeon).", "Together these used 55 vCPU-minutes."]}}